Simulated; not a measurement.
{"formula": "La2RhCu3As4", "space_group": "P-4m2", "property": "orbital make-up of the electronic states", "method": {"name": "r²SCAN, with Löwdin's projections of the states", "program": "our DFT code", "known_error": "In our tests on 61 crystals, our DFT code and VASP agreed within 0.05 eV on a centre and 1 point on a share nine times in ten, but another choice of orbitals often changes a share by 10 to 60% of itself, and typically moves a centre by 0.1 eV, or by 0.3 for an early metal's d and 0.7 for a metal's p."}, "notes": ["Our DFT code projects the states on free atoms' orbitals, made orthogonal by Löwdin's method, and our own script averages over energy, so counts and shares are approximate.", "A shell's centre is the mean energy of the middle 80% of its filled states, over all its element's atoms, and its marks are the means around their 10% and 90% points. Its count includes its share of the bonds, so a formally empty shell has one too.", "Energies are from the Fermi level, and states are counted down to −12 eV, or −17 for La 5d, As 4s and As 4p. A shell may have gaps between its marks, so its centre is a mean and needn't be a level. Weight in a distant band can pull a mark far out, and the centre too.", "Densities of states are of both spins, and are converged to about 5%, except beside narrow peaks and in dips. Those at the Fermi level are averaged over about 0.1 eV, so beside a steep edge they take in its tail.", "The rest of the states lies in shells that aren't named, such as most elements' outer s, or in no orbital, as between the atoms. Most metals' empty p shells aren't projected on, so their neighbours' counts and shares take in part of that weight.", "The d shell of La is wide enough to take in part of the neighbours' states, so its weight in the filled states and at the Fermi level can be too high.", "The f shell of La is empty in the free atom, so its count is mixed in from other states, and its weight in the filled states and at the Fermi level depends much on the projection."], "values": {"filled_shells": {"La 5d": {"electrons_per_atom": 2.2, "centre_eV": null, "lower_mark_eV": null, "upper_mark_eV": -0.5}, "La 4f": {"electrons_per_atom": 0.2, "centre_eV": -1.93, "lower_mark_eV": -5.3, "upper_mark_eV": -0.2}, "Rh 4d": {"electrons_per_atom": 8.4, "centre_eV": -2.35, "lower_mark_eV": -4.7, "upper_mark_eV": -0.6}, "Cu 3d": {"electrons_per_atom": 9.7, "centre_eV": -3.63, "lower_mark_eV": -4.8, "upper_mark_eV": -2.4}, "As 4s": {"electrons_per_atom": 1.6, "centre_eV": -11.59, "lower_mark_eV": -12.8, "upper_mark_eV": -5.9}, "As 4p": {"electrons_per_atom": 3.7, "centre_eV": -3.95, "lower_mark_eV": -6.2, "upper_mark_eV": -1.0}}, "states_at_the_fermi_level_per_eV_per_atom": 0.5, "mean_states_per_eV_per_atom_in_ranges_from_the_fermi_level": {"−1.5 to 0 eV": 0.54, "−0.3 to 0 eV": 0.43, "0 to 0.3 eV": 0.45, "0 to 1.5 eV": 0.35}, "shares_at_the_fermi_level_percent": {"As 4p": 35, "Rh 4d": 21, "La 5d": 20, "Cu 3d": 10, "La 4f": 6, "As 4s": 3, "the rest": 6}, "states_at_the_fermi_level_per_eV_per_atom_of_its_element": {"La 5d": 0.49, "La 4f": 0.14, "Rh 4d": 1.05, "Cu 3d": 0.16, "As 4s": 0.036, "As 4p": 0.43}}, "structure": {"cell": {"a": 4.367, "c": 9.673}, "sites": [["La", "2g", 0, 0.5, 0.2474], ["Rh", "1a", 0, 0, 0], ["Cu", "1b", 0.5, 0.5, 0], ["Cu", "2g", 0, 0.5, 0.6206], ["As", "1c", 0.5, 0.5, 0.5], ["As", "1d", 0, 0, 0.5], ["As", "2g", 0, 0.5, 0.8705]], "relaxed_in": "r²SCAN", "starting_structure": "a calculated one from the Alexandria database"}, "ground_state": {"method": "r²SCAN", "program": "our DFT code", "energy_above_hull_meV_per_atom": 120, "magnetic_order": "none"}, "notes_on_the_results": {"notes": ["Part of La 5d lies far down, among the s bands, which pull its lower mark down to −9.4 eV, and can pull its centre too, which comes out at −3.16 eV, so neither is given as a value.", "Within 1.5 eV of the Fermi level the density of states, per eV and atom and averaged over about 0.1 eV, is highest (0.71) at the upper end of that range. Within 1.5 eV of the Fermi level it is lowest (0.17) at +0.65 eV."]}, "run_times": {"this_property": ["Our DFT code, r²SCAN single point with density of states (10 atoms, 256 k-points, 1,575-point k-mesh for the density of states): 34 s on 16 vCPUs (AMD EPYC)."]}}